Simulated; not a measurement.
{"formula": "RbAg2Cl3", "space_group": "Immm", "property": "band gap", "method": {"name": "HSE06, without phonons or spin–orbit coupling, but for the values that name the coupling", "program": "dft", "known_error": "In our tests on 80 compounds of Cu or Ag, HSE06 missed the measured gap by 0.35 eV on average, and was usually too narrow."}, "notes": ["Coordinates of k are in the reciprocal axes of the conventional cell."], "structure": {"cell": {"a": 4.072, "b": 5.472, "c": 13.862}, "sites": [["Rb", "2a", 0, 0, 0], ["Ag", "4i", 0, 0, 0.3145], ["Cl", "2c", 0.5, 0.5, 0], ["Cl", "4j", 0.5, 0, 0.1905]], "relaxed_in": "r²SCAN+rVV10", "starting_structure": "a calculated one, made by putting other elements into a structure from the Materials Project or the Crystallography Open Database and relaxing it with the learned potential PET-OMat"}, "values": {"band_gap_eV": 2.81, "gap_type": "indirect", "valence_top_at": "zone-boundary point k = (0.5, 0.5, 0)", "conduction_bottom_at": "Γ", "least_direct_gap_eV": 3.74, "least_direct_gap_at": "Γ", "band_gap_with_spin_orbit_eV": 2.79}, "ground_state": {"method": "r²SCAN+rVV10", "program": "dft", "energy_above_hull_meV_per_atom": 14, "band_gap_eV": 1.8, "magnetic_order": "none"}, "notes_on_the_results": {"notes": ["The gap with spin–orbit coupling is HSE06's, less the 0.02 eV that the coupling takes from the gap in r²SCAN on this structure."]}, "run_times": {"this_property": ["HSE06 single point with band energies (6 atoms, 72 k-points, bands at 1 k-point): 12 s on 16 vCPUs (Intel Xeon).", "r²SCAN single point, 2 runs (6 atoms): 5 s (72 k-points) and 6 s (240 k-points) on 4 vCPUs (AMD EPYC).", "r²SCAN single point with band energies, 2 runs (6 atoms, 72 k-points): 6 s (bands at 79 k-points) and 11 s (bands at 17 k-points) on 4 vCPUs.", "r²SCAN+SOC single point with band energies (6 atoms, 72 k-points, with a search for the band edges over many further k-points): 7 s on 16 vCPUs (Intel Xeon).", "Together these used 6.9 vCPU-minutes.", "Of these, the runs added for a study of the band edges with spin–orbit coupling (methods run: r²SCAN, r²SCAN+SOC) used 3.7 vCPU-minutes.", "A calculation may also rest on runs that weren't added for it."]}}